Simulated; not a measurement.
{"property": "capture of carriers at a defect's level", "host": "zinc-blende GaAs", "formula": "GaAs", "space_group": "F-43m", "defect": "As on a site of Ga next to Be on a site of Ga", "symbol": "As_Ga–Be_Ga", "level": "(+1/0)", "series": ["Capture at the levels of As_Ga–Be_Ga in zinc-blende GaAs", "Capture at the (+1/0) level of As_Ga in zinc-blende GaAs, alone and with a neighbouring defect", "Capture at the (+1/0) level of Be_Ga in zinc-blende GaAs, alone and with a neighbouring defect"], "method": "Every value is calculated by DFT, and not measured, in our plane-wave PAW DFT code. Each is under its method's name: the screened hybrid HSE06; DD-r²SCAN, which is r²SCAN with a share of 1/ε∞ = 0.086 of unscreened exact exchange; the middle-range hybrid HISS; or plain r²SCAN, whose gap is too narrow. The cell has 216 sites, on r²SCAN's lattice, with one mean-value k-point and smooth cutoffs centred on 300 eV (HSE06 and HISS) and 360 eV (DD-r²SCAN and r²SCAN). The defect's runs and the band edges take large frozen cores for As. Each charge's start came from a search of many sites, shapes and spins in r²SCAN and HSE06, on an earlier build. HSE06 relaxed those starts. To find two states that a downhill path joins, one charge's structure is then given the other charge and relaxed. Each method relaxed both states at those spins, and followed each along the line through the minima, with closed shells kept unpolarised. Lower electronic states were searched for at both minima's structures, and not at the other points. The points take a looser SCF tolerance than the default, which moved a test's energy by under 0.2 meV. Where the carrier leaves its orbital on the defect, the difference of the two curves is extended as a straight line. Levels have Kumagai and Oba's correction (Phys. Rev. B 89, 195205), and count from that method's own band edges. The ions beyond the cell are added, as a second vibration that a point charge displaces, to the relaxation energies, Huang–Rhys factors, light, barriers and cross-sections. Cross-sections follow Alkauskas, Yan and Van de Walle (Phys. Rev. B 90, 075202), on each method's anharmonic curves. All take HSE06's electron–phonon coupling with the bands within 26 meV of the edge, uncorrected for the cell's charge, and a point charge's Sommerfeld factor at HSE06's harmonic mean mass. That analysis is by our own code. There is no spin–orbit coupling, dispersion term, vibrational entropy or narrowing of the gap by vibrations.", "lab_check": {"result": "This kind missed most of the marks that were set before it was compared with measurements. Only its levels passed. The figures are HSE06's, mostly for Si, Ge and GaN, and no gate oxide or silicon nitride was checked.", "levels": "Passed in HSE06 and DD-r²SCAN, and missed in the other two. 55 of 57 were found, and missed by 0.13 eV on average (10% of the gap), and by up to 0.67. DD-r²SCAN's missed by 0.13, HISS's by 0.18 and r²SCAN's by 0.28. Differences within a host missed by 0.14 eV, which is 90% of their mean size, though those over 0.2 eV had the right sign in 93% of pairs. The only three in oxides (Ga₂O₃ and ZnO) were all about 0.4 eV too shallow (34 to 71% of their depth). HSE06's gaps of GaN and AlN are 8% too narrow, and the other hybrids' 5 to 16% too wide. Oxides' gaps may be further off.", "relaxation_energies": "Missed. 20 were too large by 0.17 eV on average (53% of the measured mean), as an offset and not a factor, and the other hybrids' were larger still. In GaN about 0.07 eV of that comes from how the measured ones are defined. Changes within a host were good to 28%, and those over 0.1 eV had the right sign in 96% of pairs. Ten phonon energies were 37% too low, largely as they leave out the ions beyond the cell.", "light": "Missed. All 16 energies were too low, by 0.45 eV on average (17%; DD-r²SCAN's missed by 12% and HISS's by 11%) and by up to 1.3 in ZnO, though changes over 0.2 eV within a host all had the right sign. Ten widths in GaN were within 11% on average, but their order was unreliable.", "cross_sections": "Missed badly. 30 of 44 got a value. The 16 that release under three times their relaxation energy were off by a median factor of 10, and by up to 10⁵. The other 14 were off by a median factor of about 6,000, and by up to 10¹⁰ or more, nearly all too low, as were all 7 at attractive centres.", "barriers": "Missed. The cross-sections' own had a value for only 11, which missed by 0.02 eV on average, or as much as their size. Of the 16 classical barriers on the curves, 8 were under 0.1 eV, and the rest were 0.12 to 2.3 eV. So a high barrier or a small cross-section here doesn't show that the real capture is slow."}, "known_error": "A random sample, of 69 levels of 25 defects, was repeated in HSE06 in a cell about twice as large, at one k-point. In gaps over 2 eV the levels moved by 0.3% of the gap on average, the relaxation energies by 1.5% of their mean and the barriers by 5% of theirs. In narrower gaps those were 1.3%, 7% and 27%, the last mostly in a few cases. Cross-sections typically moved under twofold, but at worst by over 10⁵ (in Ge). By the later, fuller set of those repeats, about one in nine distances between the minima, and one in seven Huang–Rhys factors, moved by 10% or more. Searching 26 crossings in all coordinates changed their barriers by about 20% of their mean, and lowered 5 by over 0.1 eV. In a small cell, VASP's HSE06 repeated 172 sums of the two relaxation energies to 0.3% of their mean in the wider gaps, and to 0.5% in the narrower. In one more it ended in another electronic state, and was 55% higher. A barrier that rests on an extended curve is rough. Searching 61 defects again, with three times the random moves, found a lower state at 7 of their 183 stable charges (4%).", "definitions": "Q is the mass-weighted distance along the straight line from the higher charge's minimum (x = 0) to the lower's (x = 1). A charge's relaxation energy is its energy at the other's structure above its own minimum. Its phonon energy is from the cell's curvature along Q about that minimum, and its Huang–Rhys factor counts the phonons in its relaxation. A barrier on the curves is the least classical energy at which the two states meet, with the carrier at its band's edge. Tunnelling or a crossing off the line can make a real activation energy far lower, and a repulsive centre's field adds to it. Marcus's is (released − λ)²/4λ, for the mean relaxation energy λ, where the two are within twofold. A capture is inverted if it releases more than the final charge's relaxation energy. Light's energies are vertical ones, between the level and that band's edge. They're given where they lie in the gap and both charges keep the carrier on the defect, and don't show that it glows. A width is at half height, for a Gaussian. It takes one vibration along the line for all those in the cell, and so is narrower than they would give wherever soft and stiff ones both take part. A cross-section is for direct capture by many phonons alone, into one final structure, and is the coefficient over √(3kT/m), with the density-of-states mass. It leaves out capture through excited or hydrogen-like states, other vibrations, Auger capture and light, so a real one can be far larger. The carrier is taken to be in its band, though many oxides trap holes by themselves. A host's atom between the sites, with an empty site beside it, has sometimes just swung aside by about 1 Å, with its bonds whole. A small v is a vacancy.", "notes_with_values_in_HSE06_unless_they_name_another_method": ["Some of these results are doubtful; see the notes after them."], "band_gap_eV": {"HSE06": 1.35, "DD-r²SCAN": 1.35, "HISS": 1.72, "r²SCAN": 0.96}, "level_above_valence_band_eV": {"HSE06": 0.73, "DD-r²SCAN": 0.66, "HISS": 0.94, "r²SCAN": 0.44}, "distance_between_the_minima_u½Å": {"HSE06": 1.9, "DD-r²SCAN": 1.91, "HISS": 1.97, "r²SCAN": 1.84}, "longest_move_of_an_atom_Å": {"HSE06": 0.1, "DD-r²SCAN": 0.11, "HISS": 0.11, "r²SCAN": 0.1}, "part_of_each_relaxation_energy_from_ions_beyond_the_cell_eV": 0.01, "states": [{"charge": 1, "net_spin_μB": 0, "structure_in_HSE06": "One As lies on a 4-fold site of Ga, with 4 As at 2.47 to 2.48 Å. One Be lies on a 4-fold site of Ga, with 4 As at 2.26 to 2.34 Å. Those two atoms are 3.97 Å apart.", "relaxation_energy_eV": {"HSE06": 0.16, "DD-r²SCAN": 0.16, "HISS": 0.19, "r²SCAN": 0.15}, "phonon_energy_meV": {"HSE06": 19, "DD-r²SCAN": 19, "HISS": 20, "r²SCAN": 18}, "Huang_Rhys_factor": {"HSE06": 8.3, "DD-r²SCAN": 8.3, "HISS": 9.2, "r²SCAN": 7.6}}, {"charge": 0, "net_spin_μB": 1, "structure_in_HSE06": "One As lies on a 4-fold site of Ga, with 4 As at 2.52 to 2.58 Å. One Be lies on a 4-fold site of Ga, with 4 As at 2.27 to 2.29 Å. Those two atoms are 3.99 Å apart.", "relaxation_energy_eV": {"HSE06": 0.17, "DD-r²SCAN": 0.17, "HISS": 0.19, "r²SCAN": 0.15}, "phonon_energy_meV": {"HSE06": 19, "DD-r²SCAN": 19, "HISS": 19, "r²SCAN": 18}, "Huang_Rhys_factor": {"HSE06": 8.6, "DD-r²SCAN": 8.6, "HISS": 9.4, "r²SCAN": 7.9}}], "electron_capture": {"reaction": "As_Ga–Be_Ga(+1) + e⁻ → As_Ga–Be_Ga(0)", "centre": "attractive", "energy_released_eV": {"HSE06": 0.62, "DD-r²SCAN": 0.69, "HISS": 0.78, "r²SCAN": 0.52}, "barrier_rests_on_an_extended_curve_in": "HSE06, DD-r²SCAN and r²SCAN", "barrier_on_the_curves_eV": {"HSE06": 0.34, "DD-r²SCAN": 0.44, "HISS": 0.56, "r²SCAN": 0.23}, "Marcus's_barrier_eV": {"HSE06": 0.31, "DD-r²SCAN": 0.42, "HISS": 0.46, "r²SCAN": 0.23}, "emitted_light_eV": {"HSE06": 0.45, "DD-r²SCAN": 0.52, "HISS": 0.59, "r²SCAN": 0.37}, "its_width_at_0_K_eV": {"HSE06": 0.14, "DD-r²SCAN": 0.14, "HISS": 0.15, "r²SCAN": 0.13}, "absorbed_light_that_frees_the_carrier_eV": {"HSE06": 0.78, "DD-r²SCAN": 0.86, "HISS": 0.97, "r²SCAN": 0.67}, "doubts_on_the_cross_section": "In HSE06 the capture releases over three times its relaxation energy, where one vibration gives far too little, and other routes usually take over. An attractive centre often captures much faster through its hydrogen-like states.", "direct_multiphonon_cross_section_at_300_K_cm²": {"HSE06": 1e-17, "DD-r²SCAN": 7.1e-19, "HISS": 7.1e-20, "r²SCAN": 1.6e-16}, "its_range_among_the_hybrids_in_decades": 2.1, "in_HSE06": {"coupling_eV_per_u½Å": 0.036, "coupling_taken_at": "As_Ga–Be_Ga(0)", "Sommerfeld_factor_at_300_K": 3.2, "coefficient_at_300_K_cm³_per_s": 4.9e-10, "cross_section_cm²": {"150 K": 3.2e-19, "450 K": 8.5e-17}, "its_activation_energy_near_300_K_eV": 0.14}}, "hole_capture": {"reaction": "As_Ga–Be_Ga(0) + h⁺ → As_Ga–Be_Ga(+1)", "centre": "neutral", "energy_released_eV": {"HSE06": 0.73, "DD-r²SCAN": 0.66, "HISS": 0.94, "r²SCAN": 0.44}, "barrier_on_the_curves_eV": {"HSE06": 0.59, "DD-r²SCAN": 0.45, "HISS": 0.91, "r²SCAN": 0.17}, "Marcus's_barrier_eV": {"HSE06": 0.49, "DD-r²SCAN": 0.36, "HISS": 0.75, "r²SCAN": 0.14}, "emitted_light_eV": {"HSE06": 0.57, "DD-r²SCAN": 0.49, "HISS": 0.75, "r²SCAN": 0.29}, "its_width_at_0_K_eV": {"HSE06": 0.13, "DD-r²SCAN": 0.13, "HISS": 0.14, "r²SCAN": 0.13}, "absorbed_light_that_frees_the_carrier_eV": {"HSE06": 0.9, "DD-r²SCAN": 0.82, "HISS": 1.13, "r²SCAN": 0.59}, "doubts_on_the_cross_section": "In HSE06 the capture releases over three times its relaxation energy, where one vibration gives far too little, and other routes usually take over.", "direct_multiphonon_cross_section_at_300_K_cm²": {"HSE06": 1.3e-22, "DD-r²SCAN": 4.4e-21, "HISS": "under 1e-24", "r²SCAN": 5.6e-18}, "in_HSE06": {"coupling_eV_per_u½Å": 0.0026, "coupling_taken_at": "As_Ga–Be_Ga(+1)", "Sommerfeld_factor_at_300_K": 1.0, "coefficient_at_300_K_cm³_per_s": 2e-15, "cross_section_cm²": {"150 K": "under 1e-24", "450 K": 4.9e-21}, "its_activation_energy_near_300_K_eV": 0.24}}, "agreement_between_methods": {"the_level_lies": {"in the gap's upper half": "HSE06 and HISS", "in the gap's lower half": "DD-r²SCAN and r²SCAN"}, "the_lower_barrier_on_the_curves_is": {"the electron's": "HSE06 and HISS", "neither, within 0.05 eV or both too high": "DD-r²SCAN", "the hole's": "r²SCAN"}, "the_electron's_capture_is": {"inverted": "HSE06, DD-r²SCAN, HISS and r²SCAN"}, "the_hole's_capture_is": {"inverted": "HSE06, DD-r²SCAN, HISS and r²SCAN"}, "range_of_λ_among_the_hybrids_as_percent_of_its_mean": 14}, "atoms_in_HSE06": {"orbital_that_takes_the_carrier": "By Löwdin's projections at x = 0.5 and one k-point, which can make like atoms differ, it has 16% on As1 (mostly s), 16% on As8 (mostly p), 15% on As5 (mostly p), 12% on As6 (mostly p) and 10% on As7 (mostly p), and 10% on the half of the atoms that is furthest from the defect.", "bonds_and_near_distances_that_change_most_Å_from_+1_to_0": ["As8–As1 2.480 → 2.578", "As1–As5 2.482 → 2.546", "As6–As1 2.472 → 2.533", "Ga2–As8 2.515 → 2.464", "Ga1–As8 2.511 → 2.463", "Be1–As5 2.339 → 2.292"], "columns": "atom | place at x = 0, in Å from the defect's middle | move to x = 1, in Å | moments at x = 0 and 1, in μB | Bader charges likewise", "nearest_atoms": ["As1 | -1.41 -0.03 1.40 | 0.01 -0.02 0.00 | 0.00 0.07 | 0.03 0.15", "Be1 | 1.41 0.03 -1.40 | 0.02 -0.02 -0.02 | 0.00 0.01 | 1.54 1.55", "As2 | 2.74 1.30 -0.09 | -0.01 0.00 0.00 | 0.00 0.00 | -1.04 -1.03", "As3 | 0.09 1.30 -2.74 | 0.00 0.00 0.00 | 0.00 0.00 | -1.03 -1.02", "As4 | 2.69 -1.35 -2.70 | 0.02 0.00 -0.02 | 0.00 0.01 | -1.03 -1.02", "As5 | 0.08 -1.36 -0.08 | 0.05 -0.02 -0.07 | 0.00 0.16 | -0.66 -0.77", "As6 | -0.01 1.40 2.85 | 0.04 0.05 0.02 | 0.00 0.13 | -0.52 -0.60", "As7 | -2.85 1.41 0.00 | -0.01 0.02 -0.02 | 0.00 0.10 | -0.52 -0.60", "As8 | -2.85 -1.44 2.85 | -0.07 -0.05 0.05 | 0.00 0.18 | -0.52 -0.62", "Ga1 | -4.29 -2.88 1.38 | -0.01 -0.01 0.04 | 0.00 0.01 | 0.81 0.81", "Ga2 | -4.29 0.03 4.29 | -0.01 -0.04 0.01 | 0.00 0.01 | 0.81 0.81"]}, "curves_in_HSE06": {"columns": "x | Q in u½Å | the cell's energy in eV above its own minimum, of As_Ga–Be_Ga(+1) | of As_Ga–Be_Ga(0). Brackets mark a point that the curve leaves out, as one charge's electrons are changing their state there or before it, and a dash one that wasn't obtained.", "points": ["-3.75 | -7.14 | 2.628 | –", "-2.83 | -5.39 | 1.422 | (2.290)", "-1.92 | -3.64 | 0.618 | (1.317)", "-0.96 | -1.82 | 0.148 | 0.586", "0.00 | 0.00 | 0.000 | 0.151", "0.25 | 0.48 | 0.010 | 0.084", "0.50 | 0.95 | 0.038 | 0.037", "0.75 | 1.43 | 0.084 | 0.009", "1.00 | 1.90 | 0.149 | 0.000", "1.97 | 3.74 | 0.557 | 0.137", "3.03 | 5.76 | 1.277 | 0.595", "4.12 | 7.84 | 2.301 | 1.395", "5.29 | 10.06 | (3.610) | 2.595"]}, "host_crystal": {"primitive_cell_Å": ["2.8340 -2.8341 0.0000", "-2.8340 0.0000 -2.8340", "2.8340 2.8341 0.0000"], "supercell_matrix": [[3, 6, 3], [3, 0, 3], [3, 0, -3]], "nearest_image_Å": 17, "means_over_directions_in_r²SCAN": {"optical_permittivity": 11.67, "static_permittivity": 13.6, "mean_longitudinal_optical_phonon_meV": 36}, "masses_of_one_band_and_valley_in_HSE06": {"electron": {"density_of_states": 0.061, "harmonic_mean": 0.061}, "hole": {"density_of_states": 0.58, "harmonic_mean": 0.13}}}, "notes_on_the_results": {"notes_with_values_in_HSE06_unless_they_name_another_method": ["In this host bonds that should be equal can come out slightly unequal. "]}, "run_times": ["HSE06 relaxation and search for lower electronic states in our DFT code, 3 runs (216 atoms): 29 to 30 s each on one H100.", "HSE06 in our DFT code: both charges' relaxations, the points of both curves, and the searches for lower electronic states (216 atoms): 265 s on one H100.", "HSE06 relaxation of the perfect supercell, and band edges in the primitive cell, in our DFT code (216 atoms): 13 s on one H200.", "HSE06 electron–phonon couplings with the band edges in our DFT code (216 atoms): 183 s on one H100.", "DD-r²SCAN in our DFT code: both charges' relaxations, the points of both curves, and the searches for lower electronic states (216 atoms): 328 s on one H100.", "DD-r²SCAN relaxation of the perfect supercell, and band edges in the primitive cell, in our DFT code (216 atoms): 17 s on one H100.", "HISS in our DFT code: both charges' relaxations, the points of both curves, and the searches for lower electronic states (216 atoms): 264 s on one H100.", "HISS relaxation of the perfect supercell, and band edges in the primitive cell, in our DFT code (216 atoms): 24 s on one H100.", "r²SCAN in our DFT code: both charges' relaxations, the points of both curves, and the searches for lower electronic states (216 atoms): 1,858 s on 32 vCPUs (Intel Xeon 6975P-C).", "r²SCAN relaxation of the perfect supercell, and band edges in the primitive cell, in our DFT code (216 atoms): 34 s on 32 vCPUs (AMD EPYC)."]}